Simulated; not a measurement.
{"formula": "BaTe2F10", "space_group": "C2/c", "property": "Seebeck coefficient against doping and temperature", "of": {"carriers": "holes"}, "method": {"name": "Boltzmann equation at a constant relaxation time, on r²SCAN's bands with spin–orbit coupling and without rVV10", "program": "The DFT code and BoltzTraP2 26.3.1", "known_error": "In our only tests with gaps over 1 eV in r²SCAN, on three oxides and TiCoSb, whose gaps reach 2.2 eV, it fell short of all 14 measured coefficients, typically by a third."}, "notes": ["BoltzTraP2 interpolated the bands from 188 k-points that symmetry leaves distinct, and misses further points near the edges by about 2 meV.", "Each mass is that of one parabolic band with as many holes and the same conductivity or Seebeck coefficient.", "While one sign of carrier conducts, the coefficient depends on how the relaxation time changes with energy, and not on its length. The second set of values has scattering in proportion to the density of states, which in doped crystals missed measurements by more, nearly always falling short, and sometimes had the wrong sign.", "Doping only moves the Fermi level in the static crystal's bands, which is crude at 10²¹ per cm³. Phonon drag and polarons are left out, and whether the crystal can be so doped or so heated isn't calculated.", "The remaining notes are on the crystal's structure and ground state.", "The gap of a halide in r²SCAN+rVV10 is typically 25 to 35% too narrow, by our tests."], "caution": "Some of these results are doubtful; see the notes after them.", "values": {"net_doping_per_cm3": [1e+18, 1e+19, 1e+20, 1e+21], "seebeck_coefficient_microvolt_per_K": {"300 K": [735, 537, 341, 158], "600 K": [794, 596, 397, 198], "900 K": [818, 619, 420, 220]}, "seebeck_coefficient_with_scattering_by_density_of_states_microvolt_per_K": {"300 K": [663, 465, 271, 105], "600 K": [764, 566, 368, 180], "900 K": [816, 617, 420, 226]}, "seebeck_coefficient_by_axis_microvolt_per_K": {"best conducting": {"300 K": [747, 549, 353, 168], "600 K": [797, 598, 400, 198], "900 K": [810, 612, 413, 210]}, "second": {"300 K": [709, 511, 314, 128], "600 K": [792, 594, 396, 205], "900 K": [851, 653, 455, 262]}, "third": {"300 K": [666, 468, 270, 77], "600 K": [747, 549, 351, 160], "900 K": [811, 612, 415, 225]}}, "conductivity_over_relaxation_time_1e18_per_ohm_m_s": {"300 K": [0.008, 0.08, 0.79, 7.1], "600 K": [0.0057, 0.057, 0.56, 5.2], "900 K": [0.0044, 0.044, 0.43, 4.1]}, "conductivity_over_relaxation_time_by_axis_1e18_per_ohm_m_s": {"best conducting": {"300 K": [0.018, 0.18, 1.8, 17], "600 K": [0.014, 0.14, 1.4, 13], "900 K": [0.01, 0.1, 1.0, 9.6]}, "second": {"300 K": [0.0047, 0.046, 0.45, 3.6], "600 K": [0.0028, 0.028, 0.28, 2.5], "900 K": [0.0024, 0.023, 0.23, 2.2]}, "third": {"300 K": [0.0013, 0.013, 0.13, 0.77], "600 K": [0.00057, 0.0057, 0.056, 0.44], "900 K": [0.00038, 0.0038, 0.038, 0.33]}}, "fermi_level_below_the_valence_band_top_eV": {"300 K": [-0.16, -0.1, -0.04, 0.04], "600 K": [-0.38, -0.26, -0.14, -0.01], "900 K": [-0.61, -0.43, -0.25, -0.06]}, "conductivity_mass_in_electron_masses": {"300 K": [3.5, 3.5, 3.6, 4.0], "600 K": [5.0, 5.0, 5.0, 5.4], "900 K": [6.5, 6.5, 6.5, 7.0]}, "seebeck_mass_in_electron_masses": {"300 K": [6.5, 6.5, 6.5, 6.6], "600 K": [5.1, 5.1, 5.1, 4.7], "900 K": [4.1, 4.1, 4.1, 3.8]}, "highest_power_factor_over_relaxation_time_1e10_W_per_m_K2_s": {"300 K": 18, "600 K": 20, "900 K": 20}, "doping_at_that_power_factor_per_cm3": {"300 K": 9e+20, "600 K": 1e+21, "900 K": 1e+21}, "seebeck_coefficient_at_that_power_factor_microvolt_per_K": {"300 K": 164, "600 K": 198, "900 K": 220}, "gap_of_these_bands_eV": 5.54}, "structure": {"cell": {"a": 17.112, "b": 4.816, "c": 9.992, "beta": 111.54}, "sites": [["Ba", "4e", 0, 0.04, 0.25], ["Te", "8f", 0.1606, 0.452, 0.5642], ["F", "8f", 0.061, 0.2538, 0.555], ["F", "8f", 0.0737, 0.4389, 0.8695], ["F", "8f", 0.1094, 0.2747, 0.1522], ["F", "8f", 0.1676, 0.0968, 0.4625], ["F", "8f", 0.2024, 0.2612, 0.7485]], "relaxed_in": "r²SCAN+rVV10", "starting_structure": "a calculated one from the Materials Project"}, "ground_state": {"method": "r²SCAN+rVV10", "program": "dft", "energy_above_hull_meV_per_atom": 0, "magnetic_order": "none"}, "notes_on_the_results": {"notes": ["The bands have a gap of 5.54 eV, against a gap of 5.64 eV without spin–orbit coupling.", "Within 0.3 eV of their top, the valence bands have maxima at a point near k = (0.01, 0.27, 0) (2 valleys), at Γ (one valley, 0.07 eV lower), at the zone-boundary point k = (0.5, 0.5, −0.5) (one valley, 0.21 eV lower) and at a point near k = (0.01, 0.46, −0.5) (2 valleys, 0.25 eV lower). Here k is in the reciprocal axes of the conventional cell. Valleys with a barrier of under 15 meV between them count as one.", "The values without an axis are for grains of all orientations side by side. In so low a symmetry the axes are the conductivity's principal ones, which are found anew at each doping and temperature. It can conduct under 5% as well along the third as it does at best, so the coefficient there is of little use.", "The highest power factor is sought among the dopings of 10¹⁷ to 10²¹ per cm³ that give the coefficient the carriers' own sign, and leave the Fermi level within 0.5 eV of the gap. At 600 and 900 K it is still rising at one of those limits."]}, "run_times": {"this_property": ["r²SCAN single point (26 atoms, 30 k-points): 13 s on 4 vCPUs (AMD EPYC).", "r²SCAN single point (26 atoms, 108 k-points): 18 s on 16 vCPUs (AMD EPYC).", "r²SCAN single point with band energies, 3 runs (26 atoms, 30 k-points): from 12 s (bands at 33 k-points) to 14 s (bands at 67 k-points) on 16 vCPUs (AMD EPYC), summing to 39 s.", "r²SCAN+SOC single point with band energies, 4 runs (26 atoms, 30 k-points): from 27 s (bands at 14 k-points) to 95 s (bands at 87 k-points) on 16 vCPUs (AMD EPYC), summing to 4.0 min.", "BoltzTraP2, band interpolation and Boltzmann transport (26 atoms, 10 bands, 188 irreducible k-points): 4 s on 4 vCPUs (AMD EPYC).", "BoltzTraP2, band interpolation and search for valleys (26 atoms, 10 bands, 188 irreducible k-points): 3 s on 4 vCPUs (AMD EPYC).", "Together these used 80 vCPU-minutes."]}}